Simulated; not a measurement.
{"formula": "CaPd2As2", "space_group": "P4/mmm", "property": "electric field gradients and quadrupole couplings", "method": {"name": "r²SCAN", "program": "dft", "known_error": "In our tests on 74 crystals, 83 quadrupole couplings of various elements lay typically 10% from the measured ones, and within 25% four times in five, though small ones can be far off."}, "notes": ["The gradients are for atoms at rest. Vzz is the tensor's principal value of largest size. A coupling is the size of eQVzz/h, for the isotope's tabulated quadrupole moment Q (Stone, IAEA, INDC(NDS)-0833, 2021)."], "caution": "Some of these results are doubtful; see the notes after them.", "structure": {"cell": {"a": 4.206, "c": 5.424}, "sites": [["Ca", "1a", 0, 0, 0], ["Pd", "2e", 0, 0.5, 0.5], ["As", "2h", 0.5, 0.5, 0.2332]], "relaxed_in": "r²SCAN", "starting_structure": "a calculated one from the Alexandria database"}, "values": {"sites": {"Ca": {"Vzz_1e21_V_per_m2": -0.75, "asymmetry": 0.0, "isotope": "43Ca", "quadrupole_coupling_size_MHz": 0.744, "highest_NQR_line_MHz": 0.159}, "Pd": {"Vzz_1e21_V_per_m2": null}, "As": {"Vzz_1e21_V_per_m2": 15.9, "asymmetry": 0.0, "Vzz_axis": "along c (towards a neighbouring As)", "isotope": "75As", "quadrupole_coupling_size_MHz": 119, "highest_NQR_line_MHz": 59.7}}}, "ground_state": {"method": "r²SCAN", "program": "dft", "energy_above_hull_meV_per_atom": 47, "magnetic_order": "none"}, "notes_on_the_results": {"notes": ["In 10²¹ V/m², Vzz comes out as +5.43 (asymmetry 0.63) at Pd. That isn't given as a value, since it's what is left of large parts that cancel, on which our codes have disagreed.", "By Löwdin's projections, As's p orbital along the axis of Vzz holds 1.00 electrons, and the two across it 1.34 each on average. These counts move charge from anions to cations, so they compare only between sites with like neighbours, and to about 0.03 electron. In our tests such counts followed large changes of a gradient, but not always those of about 10%.", "At Ca, a coarser mesh of k-points may change the gradient by up to a quarter, or by 0.04 × 10²¹ V/m² where it is small.", "The remaining notes are on the crystal's structure and ground state.", "Another structure of this formula, one from the Materials Project in space group I4/mmm, lies 31 meV per atom below the crystal."]}, "run_times": {"this_property": ["r²SCAN single point with electric field gradients, 2 runs (5 atoms): 23 s (1,936 k-points) and 41 s (3,920 k-points) on 4 vCPUs (Intel Xeon).", "r²SCAN single point (5 atoms, 864 k-points): 19 s on 4 vCPUs (Intel Xeon).", "Together these used 5.5 vCPU-minutes."]}}